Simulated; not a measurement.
{"material": "amorphous Y₉₃Hf₇ oxide", "nominal_atomic_percent": {"Hf": 2.76, "O": 60.55, "Y": 36.69}, "how_its_cells_were_made": "The learned potential PET-MAD-S 1.6 cooled 6 melts of about 99 atoms (starting temperature 3400 to 4300 K) at 88 to 730 K/ps, with its pressure corrected to DFT's, to 45% of their starting temperature, and then to 300 K in a few ps. VASP, in r²SCAN+rVV10 without spin, then relaxed each glass's atoms and volume at 0 K. Springs kept the hot anions from pairing. So fast a quench leaves more disorder than a real glass has, and the composition may really crystallise or unmix.", "cell": "Number 4 of 6. One cell's values scatter about the glass's.", "atoms_in_the_cell": {"Hf": 3, "O": 60, "Y": 36}, "structure": {"method": "A learned potential's quench, last relaxed in r²SCAN+rVV10 by our DFT code.", "cubic_cell_side_angstrom": 11.245, "positions_angstrom": {"Hf": [[6.87, 9.74, 9.34], [10.62, 8.33, 2.88], [5.27, 8.92, 4.41]], "O": [[9.58, 6.82, 3.68], [6.36, 5.34, 6.14], [10.01, 9.71, 4.33], [0.39, 6.32, 7.37], [0.83, 0.92, 6.14], [7.67, 3.0, 10.29], [3.73, 7.77, 3.55], [5.34, 2.02, 9.24], [2.86, 0.09, 8.81], [7.2, 10.43, 4.19], [0.83, 2.55, 8.41], [2.11, 8.42, 10.63], [0.63, 4.59, 2.82], [1.92, 10.62, 3.42], [1.95, 5.2, 5.23], [8.25, 11.23, 9.69], [10.71, 1.66, 3.41], [10.74, 8.27, 9.8], [9.21, 2.82, 8.03], [2.92, 6.55, 8.37], [0.06, 2.35, 0.44], [8.57, 0.57, 6.29], [2.25, 2.26, 2.61], [6.54, 2.66, 6.57], [8.93, 6.14, 6.34], [11.07, 11.12, 9.61], [5.66, 5.88, 9.45], [4.72, 10.21, 2.67], [0.71, 4.96, 10.43], [9.38, 4.71, 0.89], [6.25, 10.91, 7.65], [9.82, 7.74, 1.07], [6.34, 5.12, 0.99], [4.9, 4.86, 3.61], [5.51, 2.04, 4.06], [10.55, 9.73, 7.13], [8.16, 2.07, 2.2], [5.86, 10.76, 10.9], [0.81, 7.76, 4.59], [7.93, 4.26, 3.96], [5.47, 2.21, 0.87], [3.12, 2.17, 5.26], [2.39, 0.02, 0.53], [3.39, 3.78, 7.44], [2.09, 9.26, 6.94], [5.13, 8.69, 8.89], [6.45, 7.75, 2.93], [6.88, 8.18, 5.54], [9.05, 5.76, 9.61], [4.65, 8.17, 0.75], [10.66, 10.22, 1.79], [8.15, 10.69, 1.33], [7.6, 8.55, 10.86], [4.55, 10.69, 5.35], [4.47, 8.05, 6.21], [10.39, 3.81, 5.19], [1.13, 7.82, 1.99], [2.93, 5.76, 1.16], [2.96, 2.85, 10.61], [7.89, 8.47, 8.04]], "Y": [[10.88, 5.91, 5.3], [2.87, 9.26, 1.61], [8.13, 6.35, 0.23], [7.38, 1.23, 0.32], [5.57, 3.88, 10.37], [4.76, 3.83, 5.62], [4.0, 7.26, 10.11], [0.79, 0.68, 2.01], [7.28, 1.67, 8.4], [6.37, 9.42, 1.42], [6.34, 3.4, 2.6], [2.08, 6.25, 3.27], [4.21, 0.92, 10.72], [1.69, 4.74, 8.44], [1.13, 2.94, 4.5], [9.73, 7.17, 8.19], [2.63, 1.79, 7.31], [0.51, 6.99, 0.02], [9.82, 3.79, 10.2], [8.36, 3.93, 6.24], [6.14, 7.01, 7.46], [4.91, 6.37, 2.06], [1.26, 1.37, 10.19], [10.41, 0.94, 7.54], [7.53, 6.41, 4.42], [2.45, 7.15, 6.37], [1.81, 3.84, 0.96], [0.78, 10.06, 5.34], [3.73, 0.83, 3.57], [6.41, 0.72, 5.52], [9.61, 9.77, 11.1], [8.99, 0.17, 3.18], [4.17, 9.96, 7.41], [1.07, 9.49, 8.89], [9.73, 3.65, 2.77], [8.55, 9.61, 6.06]]}}, "density": {"method": "The volume that VASP's r²SCAN+rVV10 gave after the learned potential's quench.", "known_error": "It was 4% from the measured density (root mean square) in 45 oxide glasses and dense films.", "g_per_cm3": 5.48}, "thermal_conductivity": {"method": "Calculated by the harmonic theory of Allen and Feldman, in r²SCAN+rVV10 without spin, by our plane-wave PAW DFT code. That relaxed the cell's atoms again at its volume, to 0.003 eV/Å, and found its force constants by perturbation theory, at 500 eV and Γ. They were interpolated to 4×4×4 wavevectors, with the long-ranged forces of the Born charges. A mode's diffusivity sums its couplings to the others by the heat flux, and we gave that sum's delta function a Gaussian's standard deviation of 1 meV, which is four spacings of the lower half of the modes. The modes have Bose–Einstein statistics, and the structure is frozen at every temperature. Anharmonicity, the long free paths of sound waves, any electrons' heat and a film's interfaces are left out.", "known_error": "It usually reads low, and it failed its check on films. For about 55 bulk oxide glasses at room temperature, it gave a median 0.8 of the measured value, and 0.65 to 1.1 for eight in ten. About a quarter of those were measured as diffusivities, which we multiplied by our own heat capacities. For 19 oxide and nitride films the median was 0.8 too, but that range was 0.5 to 1.6, and it predicted the changes between one laboratory's films no better than assuming none. In–Zn and In–Ga–Zn oxides read 0.45 to 0.75, and no oxide of Hf or Zr could be checked. Other temperatures are nearly unchecked, and the cold values can be much lower still, as Si₃N₄'s was at 100 K.", "at_300_k_w_per_m_k": 0.913, "along_x_y_and_z_at_300_k_w_per_m_k": [0.911, 0.885, 0.941], "by_temperature_w_per_m_k": {"100 K": 0.497, "150 K": 0.674, "200 K": 0.789, "250 K": 0.863, "300 K": 0.913, "400 K": 0.97, "500 K": 1.0, "600 K": 1.02}}, "dielectric_response": {"method": "Perturbation theory in r²SCAN+rVV10 by our DFT code, on a shifted 2×2×2 mesh, with the ions' part from the harmonic modes at Γ. One soft mode can dominate that part in a cell.", "known_error": "These weren't themselves checked against measurements. In 356 oxide cells both constants were a median 2% above those of a method in VASP, whose static constant erred by about 25% against measured oxides. That one was 1.6 to 1.8 times too high for five of nine films with much La or Zr, and only 0.4 to 0.6 of the four highest measured constants, those of Nb₂O₅, SrTa₂O₆, LaLuO₃ and a bismuth borate.", "electronic_dielectric_constant": 3.97, "static_dielectric_constant": 21.9, "mean_born_charges_e": {"Hf": 4.76, "O": -2.46, "Y": 3.7}}, "notes_on_the_results": {"remarks": ["4 of the 6 melts showed Bragg peaks at first, and ended amorphous only when cooled again, faster."]}, "run_times": ["r²SCAN+rVV10 relaxation, perturbation theory with a field and Allen–Feldman sums in our DFT code (99 atoms): 618 s on 16 vCPUs (AMD EPYC)."]}